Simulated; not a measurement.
{"formula": "MnFeSiO4", "space_group": "Pnma", "property": "Bader charges", "method": {"name": "r²SCAN+U (U = 1.7 eV on Mn and 2.5 eV on Fe), with Bader's analysis of the density", "program": "our DFT code", "known_error": "In our tests on over 100 crystals, our DFT code's and VASP's mean charges of an element differed by 0.01 e in the median, and by about 0.3 e at most, in perchlorates, where our DFT code's match a calculation with all the electrons."}, "notes": ["A Bader charge is not an oxidation state: in a salt it's usually smaller, and in an alloy it also counts how the atoms share the space.", "Our own script averages the atoms' charges, and gives any maximum of the density on a bond between two like atoms of a non-metal or metalloid to those atoms.", "The remaining notes are on the crystal's structure and ground state.", "In our tests on oxides, the gap in r²SCAN with a U missed measured ones by 0.5 eV on average, and was about as often too wide as too narrow.", "r²SCAN+U can choose the wrong magnetic order, or give one to a crystal that really has none."], "values": {"mean_charges_e": {"Mn": 1.54, "Fe": 1.51, "Si": 3.29, "O": -1.59}, "mean_basin_volumes_Å3": {"Mn": 10.2, "Fe": 10.2, "Si": 2.9, "O": 13.9}}, "structure": {"cell": {"a": 10.438, "b": 6.2, "c": 4.881}, "sites": [["Mn", "4a", 0, 0, 0], ["Fe", "4c", 0.2184, 0.25, 0.4817], ["Si", "4c", 0.3998, 0.25, 0.9311], ["O", "4c", 0.0451, 0.25, 0.7062], ["O", "4c", 0.4048, 0.25, 0.2627], ["O", "8d", 0.1686, 0.5387, 0.2912]], "relaxed_in": "r²SCAN+U (U = 1.7 eV on Mn and 2.5 eV on Fe)", "starting_structure": "a calculated one from the Materials Project"}, "ground_state": {"method": "r²SCAN+U", "program": "our DFT code", "energy_above_hull_meV_per_atom": 8, "magnetic_order": "antiferromagnetic"}, "run_times": {"this_property": ["Our DFT code, r²SCAN+U single point with Bader charges (28 atoms, 120 k-points, spin-polarised): 59 s on 16 vCPUs (AMD EPYC)."]}}